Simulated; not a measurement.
{"formula": "V4W5Mo4", "space_group": "C2/m", "property": "orbital make-up of the electronic states", "method": {"name": "r²SCAN, with Löwdin's projections of the states", "program": "our DFT code", "known_error": "In our tests on 61 crystals, our DFT code and VASP agreed within 0.05 eV on a centre and 1 point on a share nine times in ten, but another choice of orbitals often changes a share by 10 to 60% of itself, and typically moves a centre by 0.1 eV, or by 0.3 for an early metal's d and 0.7 for a metal's p."}, "notes": ["Our DFT code projects the states on free atoms' orbitals, made orthogonal by Löwdin's method, and our own script averages over energy, so counts and shares are approximate.", "A shell's centre is the mean energy of the middle 80% of its filled states, over all its element's atoms, and its marks are the means around their 10% and 90% points. Its count includes its share of the bonds, so a formally empty shell has one too.", "Energies are from the Fermi level, and states are counted down to −17 eV. A shell may have gaps between its marks, so its centre is a mean and needn't be a level. Weight in a distant band can pull a mark far out, and the centre too.", "Densities of states are of both spins, and are converged to about 5%, except beside narrow peaks and in dips. Those at the Fermi level are averaged over about 0.1 eV, so beside a steep edge they take in its tail.", "The rest of the states lies in shells that aren't named, such as most elements' outer s, or in no orbital, as between the atoms. Most metals' empty p shells aren't projected on, so their neighbours' counts and shares take in part of that weight.", "These states are calculated without spin–orbit coupling, which would split W 5d."], "structure": {"cell": {"a": 12.818, "b": 4.401, "c": 8.061, "beta": 120.91}, "sites": [["V", "4i", 0.0744, 0, 0.6881], ["V", "4i", 0.3856, 0, 0.4603], ["W", "2a", 0, 0, 0], ["W", "4i", 0.306, 0, 0.7658], ["W", "4i", 0.4615, 0, 0.1591], ["Mo", "4i", 0.1524, 0, 0.3873], ["Mo", "4i", 0.2321, 0, 0.0779]], "relaxed_in": "r²SCAN", "starting_structure": "a calculated one from the Alexandria database"}, "values": {"filled_shells": {"V 3d": {"electrons_per_atom": 3.9, "centre_eV": -1.55, "lower_mark_eV": -3.5, "upper_mark_eV": -0.4}, "W 5d": {"electrons_per_atom": 4.9, "centre_eV": -2.74, "lower_mark_eV": -4.7, "upper_mark_eV": -0.9}, "Mo 4d": {"electrons_per_atom": 5.3, "centre_eV": -2.6, "lower_mark_eV": -4.6, "upper_mark_eV": -0.9}}, "states_at_the_fermi_level_per_eV_per_atom": 0.46, "mean_states_per_eV_per_atom_in_ranges_from_the_fermi_level": {"−1.5 to 0 eV": 1.12, "−0.3 to 0 eV": 0.54, "0 to 0.3 eV": 0.43, "0 to 1.5 eV": 0.62}, "shares_at_the_fermi_level_percent": {"V 3d": 36, "W 5d": 24, "Mo 4d": 20, "the rest": 20}, "states_at_the_fermi_level_per_eV_per_atom_of_its_element": {"V 3d": 0.54, "W 5d": 0.29, "Mo 4d": 0.31}}, "ground_state": {"method": "r²SCAN", "program": "our DFT code", "energy_above_hull_meV_per_atom": 29, "magnetic_order": "none"}, "notes_on_the_results": {"notes": ["Within 1.5 eV of the Fermi level the density of states, per eV and atom and averaged over about 0.1 eV, is highest (1.50) at −1.15 eV. Within 1.5 eV of the Fermi level it is lowest (0.41) at +0.30 eV."]}, "run_times": {"this_property": ["Our DFT code, r²SCAN single point with density of states (13 atoms, 9×9×9 k-mesh, 17×17×17 k-mesh for the density of states): 2.6 min on 16 vCPUs (AMD EPYC)."]}}